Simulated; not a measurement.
{"formula": "Cs2RbF3", "space_group": "Immm", "property": "refractive index and optical absorption", "method": {"name": "r²SCAN by independent particles, moved to HSE06's gap, without excitons, local fields, phonons or spin–orbit coupling", "program": "dft", "known_error": "In our tests on 54 crystals with direct gaps over 1.2 eV, it missed the refractive index measured below the gap by 3% on average, while Abbe numbers were about a quarter too high, and absorption near the edge was often only half the measured."}, "notes": ["The onsets rest on HSE06's gap, which is too narrow in such halides, and leave out excitons, which lower a real edge and so take back part of that error. In our tests on five, that gap lay from 1.5 eV under the measured edge of absorption to 0.3 above it.", "The remaining notes are on the crystal's structure and ground state.", "The gap of a halide in r²SCAN is typically 25 to 35% too narrow, by our tests."], "structure": {"cell": {"a": 4.155, "b": 5.897, "c": 12.522}, "sites": [["Cs", "4i", 0, 0, 0.3328], ["Rb", "2a", 0, 0, 0], ["F", "2d", 0.5, 0, 0.5], ["F", "4j", 0.5, 0, 0.1544]], "relaxed_in": "r²SCAN", "starting_structure": "a calculated one from the Alexandria database"}, "values": {"refractive_index_at_long_wavelengths": 1.5, "electronic_permittivity": 2.24, "refractive_index_at_589_nm": 1.51, "refractive_index_at_589_nm_by_polarisation": {"along a": 1.51, "along b": 1.51, "along c": 1.5}, "birefringence_at_long_wavelengths": 0.001, "birefringence_at_589_nm": 0.001, "abbe_number": 79, "onset_of_direct_absorption_at_1_per_μm_eV": 7.65, "onset_above_band_gap_eV": 0.37, "onset_of_direct_absorption_at_10_per_μm_eV": 8.36, "direct_absorption_at_589_nm_per_μm": 0, "efficiency_of_an_ideal_solar_cell_0.5_μm_thick_by_direct_absorption_percent": 0.0}, "ground_state": {"method": "r²SCAN", "program": "dft", "energy_above_hull_meV_per_atom": 7, "magnetic_order": "none"}, "notes_on_the_results": {"notes": ["Every transition is moved up by 1.16 eV, which makes the least direct gap 7.32 eV, as in HSE06. The band gap in HSE06 is 7.28 eV, and without phonons nothing is absorbed between the two.", "The transition across r²SCAN's least direct gap, at Γ, is forbidden or nearly so: its Kane energy 2|p|²/m is under 0.01 eV. The first transition at that point whose mean Kane energy is 1 eV or more lies 0.33 eV higher.", "Direct absorption that is under 1 per μm, but can still matter in a thick piece, begins at the least direct gap of 7.32 eV.", "Some polarisation reaches 1 per μm at 7.55 eV, and at 7.67 eV all of them do, a spread of 0.12 eV. By axis, it is first reached at 7.67 eV along a, 7.55 eV along b and 7.65 eV along c.", "Up to 14 eV, the mean ε₂, smoothed by 0.1 eV, has a peak of 1.5 at 11.1 eV."]}, "run_times": {"this_property": ["HSE06 single point with band energies (6 atoms, 48 k-points, bands at 5 k-points): 8 s on 16 vCPUs (Intel Xeon).", "r²SCAN single point with independent-particle optics (6 atoms, 120 k-points, 60-point k-mesh for the optics, 55 bands, k·p interpolation between the k-points): 37 s on 4 vCPUs (Intel Xeon).", "r²SCAN single point with independent-particle optics (6 atoms, 120 k-points, 1 k-point for the optics, 19 empty bands): 11 s on 4 vCPUs (Intel Xeon).", "Together these used 5.3 vCPU-minutes."]}}